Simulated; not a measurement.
{"formula": "InPS4", "space_group": "I-4", "property": "relaxed structure and ground state", "method": {"name": "revPBE+D3", "program": "dft", "in_general": "The crystal is relaxed with density functional theory in a plane-wave PAW code, using revPBE+D3, with spin. That is revPBE, a GGA functional, with the D3(BJ) correction for dispersion forces. DFT starts from a learned potential's guess (PET-MAD or PET-OMat) where that lies near the starting structure, and from the starting structure too where the guess goes far. A few collinear magnetic orders are tried wherever a moment survives, and the relaxation keeps the starting symmetry unless such an order lowers it. All this is at 0 K, for perfectly ordered crystals, without zero-point energy, spin–orbit coupling or a Hubbard U."}, "structure": {"cell": {"a": 5.493, "c": 9.105}, "sites": [["In", "2a", 0, 0, 0], ["P", "2c", 0, 0.5, 0.25], ["S", "8g", 0.192, 0.2463, 0.3691]], "relaxed_in": "revPBE+D3", "starting_structure": "a measured one from the Crystallography Open Database", "before_relaxation": {"space_group": "I-4", "cell": {"a": 5.623, "c": 9.058}, "sites": [["In", "2a", 0, 0, 0], ["P", "2c", 0, 0.5, 0.25], ["S", "8g", 0.1943, 0.2611, 0.3698]]}}, "values": {"volume_Å3_per_atom": 22.89, "density_g_per_cm3": 3.31, "formation_energy_eV_per_atom": -0.394, "band_gap_eV": 2.33, "least_direct_gap_eV": 2.48, "magnetic_order": "none"}, "measured": ["Measured at an unlisted temperature: a = 5.623 Å and c = 9.058 Å (Diehl and Carpentier, Acta Crystallographica B 34, 1097, 1978; COD 2106498). The relaxed volume is 4.1% smaller. In the measured cell, the relaxed fractional coordinates put every atom within 0.09 Å of its measured place."], "notes_on_the_results": {"notes": ["Relaxed InPS₄: space group I-4, 6 atoms in the primitive cell, 22.89 Å³ per atom, 3.31 g/cm³", "Neighbours: In has 4 S at 2.49 Å [InS₄ tetrahedron, angles 103 to 123°]. P has 4 S at 2.06 Å. S has 1 P at 2.06 Å and 1 In at 2.49 Å (P–S–In 103°).", "Formation energy: −0.394 eV per atom, from fcc In (space group Fm-3m, not its usual form), black P (space group Cmce; measured enthalpies start from red P or else from white P, which lies higher) and orthorhombic S₈ (space group Fddd).", "Magnetism: no moments survive from a start with parallel spins.", "Band gap (revPBE+D3): 2.33 eV, indirect, from the zone-boundary point k = (0.5, 0.5, 0) to Γ. The least direct gap is 2.48 eV, at the zone-boundary point k = (0.5, 0.5, 0). Here k is in the reciprocal axes of the conventional cell."]}, "run_times": {"this_calculation": ["revPBE+D3 single point, 2 runs (6 atoms): 6 s (4×4×4 k-mesh, spin-polarised) and 6 s (256 k-points) on 4 vCPUs (AMD EPYC).", "revPBE+D3 relaxation (6 atoms, 4×4×4 k-mesh, 7 steps): 7 s on 4 vCPUs (AMD EPYC).", "revPBE+D3 single point with band energies, 2 runs (6 atoms, 75 k-points): 4 s (bands at 8 k-points) and 7 s (bands at 80 k-points) on 4 vCPUs (AMD EPYC).", "s-dftd3, D3 dispersion energies at several volumes (6 atoms): 1 s on 4 vCPUs (Intel Xeon).", "Together these used 2.1 vCPU-minutes."]}}